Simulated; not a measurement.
{"formula": "SrZr4(AsO4)6", "space_group": "R-3", "property": "point defect", "of": {"defect": "Si on As's site"}, "method": {"name": "HSE06 supercell at one k-point, with the atoms held where r²SCAN left them after a search in PBEsol, and corrected for its size", "program": "VASP 6.6.1, with our DFT code for the band gap and the permittivities, and pydefect 0.10.1 for the correction"}, "notes": ["Charges from +1 to −1 were calculated, in a supercell of 105 atoms whose images lie 9.6 Å apart. There, at one mean-value k-point, away from Γ, VASP relaxed ten defect structures with PBEsol, and then, with r²SCAN, the best at each charge that the defect held. A relaxation stops, often at its first step in the second functional, once it is predicted to gain under 4 meV more in the first or 8 meV in the second, and that gain is counted. One that runs out of steps may have up to 50 meV left. The size correction (after Kumagai and Oba) uses a static permittivity of 9.4 to 12.5 by axis.", "Each charge's spin was chosen at a k-point that splits degenerate levels, and in PBEsol unless another came close there, so a higher one may be the true one. Only the nearest neighbours are listed, so longer bonds may be left out.", "The remaining notes are on the crystal's structure and ground state.", "The gap in r²SCAN is typically 20 to 30% too narrow, by our tests."], "caution": "Some of these results are doubtful; see the notes after them.", "values": {"host_band_gap_eV": 6.4, "stable_charges": null, "transition_levels": [{"charges": "+1/0", "above_valence_band_eV": null, "below_conduction_band_eV": null}, {"charges": "0/-1", "above_valence_band_eV": 1.3, "below_conduction_band_eV": 5.11}]}, "structure": {"cell": {"a": 8.992, "c": 24.056}, "sites": [["Sr", "3a", 0, 0, 0], ["Zr", "6c", 0, 0, 0.1469], ["Zr", "6c", 0, 0, 0.3561], ["As", "18f", 0.0073, 0.287, 0.7477], ["O", "18f", 0.0131, 0.1811, 0.0862], ["O", "18f", 0.0019, 0.8111, 0.192], ["O", "18f", 0.0727, 0.2191, 0.4016], ["O", "18f", 0.0805, 0.216, 0.696]], "relaxed_in": "r²SCAN", "starting_structure": "a calculated one from the Materials Project"}, "ground_state": {"method": "r²SCAN", "program": "our DFT code", "energy_above_hull_meV_per_atom": 0, "magnetic_order": "none"}, "notes_on_the_results": {"notes": ["VASP then ran HSE06 on three of the defect's structures and on the perfect cell, with the atoms held. Those are the states that were stable in r²SCAN or might become so, and the hybrid hasn't tested any other charge. The valence-band top is the perfect cell's highest level, moved by r²SCAN's step from its k-point to the true top, and the gap of 6.4 eV is HSE06's by our DFT code.", "The study in r²SCAN has these doubts. At a charge of +1, but for the move of the valence-band top to HSE06's, holes are bound hardly more deeply than in the perfect crystal, if at all, and may lie on the host. So that charge isn't counted. Whether a charge more positive than 0 is stable isn't known, since that turns on an energy that this method can't give. The hybrid ran only on its structures, so a level beside a charge of +1 isn't settled here either.", "As the Fermi level rises through the gap, the defect's charge seems to go from +1 to 0, then −1. (+1/0) isn't settled, and came out 0.23 eV above the valence-band top and 6.17 eV below the conduction-band bottom. (0/−1) lies 1.30 eV above the valence-band top and 5.11 eV below the conduction-band bottom.", "Counting from the valence-band top, the study from r²SCAN's energies, in the same gap, has (+1/0) at 0.78 eV; (0/−1) at 1.47 eV. Not all of that study's levels are settled.", "At a charge of −1, it has 4 O at 1.63 Å, where As had 4 O at 1.68 Å. At a charge of 0, with one unpaired electron and 82% of the atoms' spin on two O, it has 4 O at 1.61 to 1.63 Å, where As had 4 O at 1.68 Å. At a charge of +1, with two unpaired electrons and 67% of the atoms' spin on three O, it has 4 O at 1.62 Å, where As had 4 O at 1.68 Å.", "At a charge of +1, HSE06 leaves a force of 1.3 eV/Å, net of any in the perfect cell, on an atom, so that state might gain up to some tenths of an eV by relaxing.", "HSE06 often makes so wide a gap too narrow, by a few tenths of an eV or, in the widest, by over 2 eV, so levels may lie further from one edge or both than is given, and one just inside the true gap may be missed."], "on_the_method": {"known_error": "Only two deep acceptors' levels were checked, which were 0.06 and 0.13 eV deeper than measured."}}, "run_times": {"this_property": ["Our DFT code, r²SCAN single point (35 atoms, 16 k-points): 10 s on 4 vCPUs (AMD EPYC).", "Our DFT code, HSE06 single point with band energies (35 atoms, 16 k-points, bands at 2 k-points): 2.6 min on 16 vCPUs (AMD EPYC).", "Our DFT code, r²SCAN single point with band energies (35 atoms, 50 k-points, bands at 4 k-points): 12 s on 16 vCPUs (AMD EPYC).", "Our DFT code, r²SCAN DFPT Γ-point phonons, permittivity and Born charges with their ground state (35 atoms, 16 k-points, further k-points of its own for the field's response): 83 s on 16 vCPUs (AMD EPYC).", "pydefect, finite-size charge corrections, 11 runs: 2 to 3 s each on 4 vCPUs, summing to 31 s.", "Its runs, timed or not, include those on the perfect crystal, and the semilocal search for the defect's structures."]}}